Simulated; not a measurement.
{"formula": "CaNiGe2O6", "space_group": "P2_1/c", "property": "electric field gradients and quadrupole couplings", "method": {"name": "r²SCAN+U (U = 2.4 eV on Ni)", "program": "our DFT code", "known_error": "In our tests on 74 crystals, none a known magnet or with a U, 83 quadrupole couplings lay typically 10% from the measured ones, but small ones can be far off, and in four salts with nearly degenerate d orbitals Fe's Mössbauer splittings were mostly 1.6 to 3 times too large."}, "notes": ["The gradients are for atoms at rest. Vzz is the tensor's principal value of largest size. A coupling is the size of eQVzz/h, for the isotope's tabulated quadrupole moment Q (Stone, IAEA, INDC(NDS)-0833, 2021). A site's number counts its element's sites in the structure's order.", "The gradient at Ni is less sure than the known error says. In our repeats of gradients over 0.3 × 10²¹ V/m² that passed our other checks, our DFT code's and VASP's sizes differed by over a quarter at 17 of 48 sites of Ni and 12 of 44 of Ir, against 4% of all others.", "The gradients are those of the magnetic state, whose order, uneven filling of the orbitals or slight distortion can give a site a gradient or an asymmetry that the structure's symmetry forbids. Where it makes a site's atoms differ, the largest is given. An NQR line leaves out the hyperfine field of that order, which would split it.", "The remaining notes are on the crystal's structure and ground state.", "In our tests on oxides of divalent Mn or Ni, the gap in r²SCAN with a U was mostly too narrow, by up to 1.8 eV.", "r²SCAN+U can choose the wrong magnetic order, or give one to a crystal that really has none."], "caution": "Some of these results are doubtful; see the notes after them.", "values": {"sites": {"Ca": {"Vzz_1e21_V_per_m2": -3.66, "asymmetry": 0.12, "isotope": "43Ca", "quadrupole_coupling_size_MHz": 3.62, "highest_NQR_line_MHz": 0.774}, "Ni": {"Vzz_1e21_V_per_m2": 4.27, "asymmetry": 0.65, "isotope": "61Ni", "quadrupole_coupling_size_MHz": 16.7, "highest_NQR_line_MHz": 8.94}, "Ge1": {"Vzz_1e21_V_per_m2": 10.9, "asymmetry": 0.54, "isotope": "73Ge", "quadrupole_coupling_size_MHz": 51.8, "highest_NQR_line_MHz": 8.43}, "Ge2": {"Vzz_1e21_V_per_m2": -11.3, "asymmetry": 0.47, "isotope": "73Ge", "quadrupole_coupling_size_MHz": 53.4, "highest_NQR_line_MHz": 8.74}, "O1": {"Vzz_1e21_V_per_m2": 7.62, "asymmetry": 0.71, "Vzz_axis": "towards a neighbouring Ge", "isotope": "17O", "quadrupole_coupling_size_MHz": 4.72, "highest_NQR_line_MHz": 1.31}, "O2": {"Vzz_1e21_V_per_m2": 9.36, "asymmetry": 0.64, "Vzz_axis": "at 18° to its shortest bond (to Ge)", "isotope": "17O", "quadrupole_coupling_size_MHz": 5.79, "highest_NQR_line_MHz": 1.63}, "O3": {"Vzz_1e21_V_per_m2": 9.23, "asymmetry": 0.28, "Vzz_axis": "towards a neighbouring Ge", "isotope": "17O", "quadrupole_coupling_size_MHz": 5.71, "highest_NQR_line_MHz": 1.69}, "O4": {"Vzz_1e21_V_per_m2": 10.7, "asymmetry": 0.29, "Vzz_axis": "towards a neighbouring Ge", "isotope": "17O", "quadrupole_coupling_size_MHz": 6.62, "highest_NQR_line_MHz": 1.95}, "O5": {"Vzz_1e21_V_per_m2": 9.57, "asymmetry": 0.41, "Vzz_axis": "towards a neighbouring Ge", "isotope": "17O", "quadrupole_coupling_size_MHz": 5.93, "highest_NQR_line_MHz": 1.72}, "O6": {"Vzz_1e21_V_per_m2": 9.8, "asymmetry": 0.82, "Vzz_axis": "at 27° to its shortest bond (to Ge)", "isotope": "17O", "quadrupole_coupling_size_MHz": 6.07, "highest_NQR_line_MHz": 1.65}}}, "structure": {"cell": {"a": 10.133, "b": 8.957, "c": 5.273, "beta": 103.32}, "sites": [["Ca", "4e", 0.2317, 0.0509, 0.033], ["Ni", "4e", 0.2608, 0.6642, 0.0363], ["Ge", "4e", 0.0159, 0.149, 0.3984], ["Ge", "4e", 0.4611, 0.1505, 0.6888], ["O", "4e", 0.0889, 0.5261, 0.8555], ["O", "4e", 0.1068, 0.2436, 0.6833], ["O", "4e", 0.1468, 0.669, 0.3047], ["O", "4e", 0.3739, -0.0027, 0.7539], ["O", "4e", 0.3628, 0.6542, 0.7449], ["O", "4e", 0.3964, 0.2003, 0.3546]], "relaxed_in": "r²SCAN+U (U = 2.4 eV on Ni)", "starting_structure": "a calculated one from the Materials Project"}, "ground_state": {"method": "r²SCAN+U", "program": "our DFT code", "energy_above_hull_meV_per_atom": 22, "magnetic_order": "antiferromagnetic"}, "notes_on_the_results": {"notes": ["By Löwdin's projections, O4's p orbital along the axis of Vzz holds 1.54 electrons, and the two across it 1.79 each on average; O5's p orbital along the axis of Vzz holds 1.56 electrons, and the two across it 1.79 each on average; O6's p orbital along the axis of Vzz holds 1.52 electrons, and the two across it 1.78 each on average. These counts move charge from anions to cations, so they compare only between sites with like neighbours, and to about 0.03 electron. In our tests such counts followed large changes of a gradient, but not always those of about 10%.", "Where the asymmetry is near 1, Vzz's sign and axis say little.", "The remaining notes are on the crystal's structure and ground state.", "Started from a learned potential's guess instead, DFT relaxes the crystal into another form, with space group C2/c and 11.78 Å³ per atom, which is 16 meV per atom lower.", "Another structure of this formula, one from the Materials Project in space group C2/c, lies 16 meV per atom below the crystal."]}, "run_times": {"this_property": ["Our DFT code, r²SCAN+U single point with electric field gradients (40 atoms, 84 k-points, spin-polarised): 4.4 min on 16 vCPUs (Intel Xeon).", "Our DFT code, r²SCAN+U single point (40 atoms, 84 k-points, spin-polarised): 2.9 min on 16 vCPUs (Intel Xeon).", "Together these used 1.9 vCPU-hours."]}}